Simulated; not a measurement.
{"formula": "RuGe", "space_group": "P2_13", "property": "vacancy", "of": {"defect": "Ge vacancy", "ends_as": "Ru on Ge's site beside a vacancy of Ru", "charge": 0}, "method": {"name": "r²SCAN supercell, relaxed in a fixed cell", "program": "dft", "known_error": "In 25 pure metals the vacancy's energy was 0.3 eV from the measured one on average and up to 1.1 eV off, and five vacancies other than O's in compounds with a gap were 0.2 to 1.1 eV too low; no alloy or metallic compound was checked, and of magnetic compounds only two oxides, whose O vacancies were 0.3 and 0.9 eV too high."}, "notes": ["Those differ slightly, which adds to the error of any difference between the runs, and can by itself fail a check.", "It is in a supercell of 72 atoms that repeats every 10.9 Å.", "In the compound the chemical potential of Ge is at most its element's, and wherever it is lower, the vacancy costs less by as much.", "Only the neutral defect was calculated, though in a crystal with a gap a charged one may cost less.", "The remaining notes are on the crystal's structure and ground state.", "In an intermetallic compound, boride, carbide or silicide of a transition metal, the gap in r²SCAN can be too wide as well as too narrow."], "caution": "The crystal's structure or ground state is in some doubt; see the notes after the results.", "values": {"formation_energy_with_its_atom_put_in_its_element_eV": 2.01, "the_same_with_no_atom_moved_eV": 2.85, "element_as": "Ge (space group Fd-3m)", "change_of_net_moment_muB": 2.0}, "structure": {"cell": {"a": 4.854}, "sites": [["Ru", "4a", 0.3727, 0.3727, 0.3727], ["Ge", "4a", 0.6639, 0.6639, 0.6639]], "relaxed_in": "r²SCAN", "starting_structure": "a calculated one from the Materials Project"}, "ground_state": {"method": "r²SCAN", "program": "dft", "energy_above_hull_meV_per_atom": 7, "magnetic_order": "none"}, "notes_on_the_results": {"notes": ["Relaxing moves the nearest atoms: 7 Ru by 0.06 to 2.10 Å inwards. One Ru atom moves into the empty site and leaves its own, so the defect is an antisite beside a vacancy of Ru. The distances that shorten by 0.4 Å or more, to under 3.6 Å, are 3 Ru–Ru from 4.56 to 2.65 Å and 3 Ge–Ru from 4.45 to 3.11 Å.", "The crystal's gap in r²SCAN is 0.18 eV, and the vacancy leaves 2.0 empty states in it, about 0.1 eV above the valence band. Its filled levels lie in the valence band or near it, so any electrons that it frees lie that low, which doesn't rule out a deep donor.", "A learned potential (PET-OMat) gave DFT its first guess. It also pushed the atoms around this vacancy to look for other minima, and the lowest that it reached in that way led DFT to the form that counts. Such a search can miss a still lower one. Also relaxed: the same site from its first guess, 0.29 eV higher (its largest move is Ge's 0.15 Å).", "The remaining notes are on the crystal's structure and ground state.", "Learned potentials relaxed some other structures of this formula and put them higher, and DFT didn't calculate them, so one may still be lower."]}, "run_times": {"this_property": ["The learned potential PET-OMat, relaxations of a supercell with a vacancy (71 atoms, 1 defect position): 26 s on 16 vCPUs (Intel Xeon).", "r²SCAN relaxation in a fixed cell, 5 runs (16 k-points): from 81 s (72 atoms, 4 steps) to 5.2 min (71 atoms, spin-polarised, 5 steps) on 16 vCPUs (AMD EPYC), summing to 14 min.", "r²SCAN single point, 8 runs: from 10 s (8 atoms, 450 k-points) to 6.5 min (71 atoms, 50 k-points, spin-polarised) on 16 vCPUs (AMD EPYC), summing to 23 min.", "r²SCAN single point (8 atoms, 144 k-points): 10 s on 4 vCPUs (AMD EPYC).", "r²SCAN single point, 2 runs (71 atoms, 16 k-points, spin-polarised): 33 to 48 min each on 16 vCPUs (AMD EPYC).", "Together these used 32 vCPU-hours.", "Its runs, timed or not, include those on the perfect crystal, but not any shared ones behind its element's energy."]}}